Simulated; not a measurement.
{"formula": "AlVTe2O8", "space_group": "P2_1/c", "property": "the gap in a hybrid that is tuned to an exact condition in this crystal", "method": {"name": "an optimally tuned hybrid, starting from the crystal as relaxed in r²SCAN+rVV10", "program": "Our DFT code; Quantum ESPRESSO 7.5 and the patched development version 8.0dev_s227 for the tuning; Wannier90 4.0.3", "run_in": "an optimally tuned hybrid with spin–orbit coupling", "in_general": "It is a PBE-based variant of Wing et al.'s hybrid (arXiv:2012.03278). Exact exchange has a share 1/ε∞ at long range. At short range it is tuned until removing an electron from a valence Wannier function costs its level's depth. Elements beyond Ni bring spin–orbit coupling. On 16 simple solids' measured cells, ours missed measured gaps by 0.13 eV on average, 0.4 at worst, allowing for omitted zero-point motion. Quantum ESPRESSO gives the energies, Wannier90 the function, pydefect the images' term and our DFT code the bands. Our own scripts find the share and the function's level and spread, and take spin–orbit coupling and off-mesh edges from a simpler hybrid.", "caveats": ["With r²SCAN's permittivity in place of a hybrid's, this version's gaps lay 0.1 eV under the published method's on average in 16 solids, and 0.3 eV under at most."]}, "notes": ["The crystal as relaxed in r²SCAN+rVV10 was calculated, with no atom moved, in a hybrid based on PBE whose share of exact exchange changes smoothly with the distance between electrons, from one value to another, and is half-way at 1.3 Å. That distance, set by a range parameter of 0.2 per bohr, is held fixed. Quantum ESPRESSO and Wannier90 tuned the share, and our DFT code gave the bands.", "The share at short range was tuned on a Wannier function of the topmost isolated valence bands (24 per formula unit), the one whose mean level was highest in a first trial. Its centre is at O, and its spread is 0.94 Å²."], "structure": {"cell": {"a": 7.846, "b": 4.8, "c": 17.574, "beta": 113.23}, "sites": [["Al", "4e", 0.011, 0.2498, 0.1758], ["V", "4e", 0.2766, 0.2272, 0.4288], ["Te", "4e", 0.205, 0.6723, 0.0675], ["Te", "4e", 0.3339, 0.7373, 0.7796], ["O", "4e", 0.0332, 0.0798, 0.5796], ["O", "4e", 0.0989, 0.0449, 0.9008], ["O", "4e", 0.0991, 0.5689, 0.2501], ["O", "4e", 0.2226, 0.5675, 0.8624], ["O", "4e", 0.2342, 0.0769, 0.2148], ["O", "4e", 0.3335, 0.1094, 0.5336], ["O", "4e", 0.3738, 0.6116, 0.1795], ["O", "4e", 0.4522, 0.1234, 0.9196]], "relaxed_in": "r²SCAN+rVV10", "starting_structure": "a measured one from the Crystallography Open Database"}, "values": {"band_gap_by_the_optimally_tuned_hybrid_in_eV": 4.71, "excess_of_the_least_direct_gap_over_the_band_gap_by_the_optimally_tuned_hybrid_in_eV": 0, "tuned_share_of_exact_exchange_at_short_range_in_%": 28.8, "spread_of_the_Wannier_function_that_it's_tuned_on_in_Å²": 0.94}, "notes_on_the_results": {"notes": ["At long range the share is 22.6%, the inverse of the electronic permittivity, which by perturbation theory in r²SCAN is 4.42, the mean of the principal values 4.03, 4.31 and 4.93.", "In exact theory, taking an electron out of the highest filled level costs just that level's depth. A solid's bands are too spread out to show whether a hybrid obeys this, so it is asked of the function. In a cell of 96 atoms, with 0.38 eV added for the hole's periodic images, taking the electron out cost 0.17 eV more than the depth at a share of 25%, and 0.01 eV less than the depth at a share of 29%. A straight line through those gives the tuned share, 28.8%. An error of a tenth in the images' term would move that by 0.8 points.", "Band gap in the tuned hybrid, with spin–orbit coupling: 4.71 eV, direct, at a point near k = (0.47, 0, −0.58). Without the coupling the band gap is 4.72 eV. The change that the coupling makes was found on a coarser k-mesh. Here k is in the reciprocal axes of the conventional cell."]}, "run_times": {"this_calculation": ["Our DFT code, r²SCAN DFPT permittivity and Born charges with their ground state (48 atoms, 24 k-points, further k-points of its own for the field's response): 68 s on 16 vCPUs (AMD EPYC).", "pydefect, image-charge correction: 3 s on 4 vCPUs (AMD EPYC).", "Our DFT code, PBE-based global hybrid single point with band energies (48 atoms, 18 k-points, bands at 9 k-points): 9.3 min on 32 vCPUs (Intel Xeon).", "Our DFT code, PBE-based global hybrid single point with band energies (48 atoms, 8 k-points, bands at 7 k-points): 5.1 min on 16 vCPUs (AMD EPYC).", "Our DFT code, range-separated hybrid single point (48 atoms, 18 k-points): 3.3 min on 32 vCPUs (Intel Xeon).", "Our DFT code, range-separated hybrid single point (48 atoms, 8 k-points): 2.1 min on 16 vCPUs (AMD EPYC).", "Our DFT code, r²SCAN+SOC single point with band energies (48 atoms, 12 k-points, with a search for the band edges over many further k-points): 44 s on 16 vCPUs (AMD EPYC).", "Our DFT code, PBE-based global hybrid+SOC single point with band energies (48 atoms, 8 k-points, bands at 3 k-points): 13 min on 32 vCPUs (AMD EPYC)."]}}